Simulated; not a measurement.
{"formula": "Sr2YAg5S6", "space_group": "C2/m", "property": "point defect", "of": {"defect": "Sr vacancy"}, "method": {"name": "HSE06 supercell at one k-point, with the atoms held where r²SCAN left them after a search in PBEsol, and corrected for its size", "program": "VASP 6.6.1, with our DFT code for the band gap and the permittivities, and pydefect 0.10.1 for the correction"}, "notes": ["Charges from +2 to −2 were calculated, in a supercell of 70 atoms whose images lie 11.2 Å apart. There, at one mean-value k-point, away from Γ, VASP relaxed 31 defect structures with PBEsol, and then, with r²SCAN, the best at each charge that the defect held. A relaxation stops, often at its first step in the second functional, once it is predicted to gain under 4 meV more in the first or 8 meV in the second, and that gain is counted. One that runs out of steps may have up to 50 meV left. The size correction (after Kumagai and Oba) uses a static permittivity of 13.9 to 15.1 by axis.", "Only the nearest neighbours are listed, so longer bonds may be left out.", "The remaining notes are on the crystal's structure and ground state.", "r²SCAN puts Cu's and Ag's filled d levels too high, so such a compound's gap is typically 0.6 to 1.1 eV too narrow, and can close."], "caution": "Some of these results are doubtful; see the notes after them.", "values": {"host_band_gap_eV": 2.29, "stable_charges": [0, -2], "further_charges_may_be_stable": true, "transition_levels": [{"charges": "0/-2", "above_valence_band_eV": 0.34, "below_conduction_band_eV": 1.95}]}, "structure": {"cell": {"a": 13.724, "b": 4.048, "c": 11.226, "beta": 96.6}, "sites": [["Ag", "2a", 0, 0, 0], ["Ag", "4i", 0.0122, 0, 0.2509], ["Ag", "4i", 0.3479, 0, 0.0415], ["Sr", "4i", 0.2568, 0, 0.6953], ["Y", "2d", 0, 0.5, 0.5], ["S", "4i", 0.1289, 0, 0.4504], ["S", "4i", 0.1579, 0, 0.1135], ["S", "4i", 0.3998, 0, 0.271]], "relaxed_in": "r²SCAN", "starting_structure": "a calculated one, made by putting other elements into a structure from the Materials Project or the Crystallography Open Database and relaxing it with the learned potential PET-OMat"}, "ground_state": {"method": "r²SCAN", "program": "our DFT code", "energy_above_hull_meV_per_atom": 0, "magnetic_order": "none"}, "notes_on_the_results": {"notes": ["VASP then ran HSE06 on four of the defect's structures and on the perfect cell, with the atoms held. Those are the states that were stable in r²SCAN or might become so, and the hybrid hasn't tested any other charge. The valence-band top is the perfect cell's highest level, moved by r²SCAN's step from its k-point to the true top, and the gap of 2.3 eV is HSE06's by our DFT code.", "A carrier is widely spread in the hybrid. In so small a cell its exchange with itself and the size correction then make its level too deep, so that isn't settled.", "A charge of +1 isn't counted, since its last carriers are probably the band's own, which only so small a cell holds near the defect.", "As the Fermi level rises through the gap, the defect's charge seems to go from +1 to 0, then −2. (+1/0) isn't settled, and came out 0.12 eV above the valence-band top and 2.17 eV below the conduction-band bottom. (0/−2) lies 0.34 eV above the valence-band top and 1.95 eV below the conduction-band bottom. It takes more than one electron at once (negative U), and there the charge −1 lies 0.10 eV higher by a hydrogen-like estimate.", "Counting from the valence-band top, the study from r²SCAN's energies, in the same gap, has (0/−2) at 0.32 eV.", "At a charge of −2, its 7 nearest S (at first 3.01 to 3.13 Å away) move about 0.1 Å outwards. At a charge of 0, one S atom nearby moves 1.0 Å towards the site, and then has 1 S at 2.16 Å and 2 Ag at 2.41 to 2.63 Å, while one other S atom moves 1.0 Å towards the site. At a charge of +1, with one unpaired electron and 42% of the atoms' spin on seven S, one S atom nearby moves 1.1 Å, and then has 1 S at 2.13 Å and 2 Ag at 2.44 to 2.48 Å, while one other S atom moves 0.9 Å towards the site.", "At a charge of +1 a carrier has a wide orbital, which in so small a cell gains up to 0.08 eV too much by exchange with itself, so it may be bound that much less.", "At a charge of +2 at least one starting structure didn't settle, or rearranged the whole cell, and is left out. At a charge of 0 or above, the vacancy's holes can bond the anions around it in many ways. So further starting structures brought those anions together, or moved one towards the empty site. The most promising new structures, if any, were also relaxed in r²SCAN, and count where it finds them clearly lower. A still lower one isn't ruled out."], "on_the_method": {"known_error": "This sort of defect wasn't checked systematically, but donors' levels deeper than 0.1 eV were 0.3 eV from measured ones on average, and anion vacancies' 0.5 eV."}}, "run_times": {"this_property": ["Our DFT code, r²SCAN single point (14 atoms, 36 k-points): 16 s on 4 vCPUs (Intel Xeon Platinum 8488C).", "Our DFT code, HSE06 single point with band energies (14 atoms, 36 k-points, bands at 2 k-points): 69 s on 16 vCPUs (AMD EPYC).", "Our DFT code, r²SCAN single point with band energies (14 atoms, 96 k-points, bands at 4 k-points): 42 s on 4 vCPUs (Intel Xeon).", "Our DFT code, r²SCAN DFPT Γ-point phonons, permittivity and Born charges with their ground state (14 atoms, 60 k-points, further k-points of its own for the field's response): 82 s on 16 vCPUs (AMD EPYC).", "pydefect, finite-size charge corrections, 23 runs: 1 to 3 s each on 4 vCPUs (AMD EPYC), summing to 46 s.", "Its runs, timed or not, include those on the perfect crystal, and the semilocal search for the defect's structures."]}}